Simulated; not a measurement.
{"formula": "Cs3PbCd2Cl9", "space_group": "P-3m1", "property": "band gap", "method": {"name": "HSE06, without phonons or spin–orbit coupling, but for the values that name the coupling", "program": "dft", "known_error": "In our tests on ten halides of Tl or Pb, HSE06 without spin–orbit coupling missed the measured gap by 0.3 eV on average, either way."}, "notes": ["HSE06's band edges were sought on its k-mesh, at points where the ground state's bands lie at or near their edges, and where its own levels pointed to a narrower gap. So a place that symmetry doesn't fix is usually taken from those bands, and is only rough.", "The change that spin–orbit coupling makes to the gap is from HSE06 made self-consistent with it.", "In our tests on five halides of Tl or Pb, HSE06's gap with the coupling was 0.4 to 1.0 eV narrower than the measured one.", "Coordinates of k are in the reciprocal axes of the conventional cell."], "values": {"band_gap_eV": 3.13, "gap_type": "indirect", "valence_top_at": "H", "conduction_bottom_at": "A", "least_direct_gap_eV": 4.24, "least_direct_gap_at": "near k = (0.06, 0.02, 0.5)", "band_gap_with_spin_orbit_eV": 2.96, "least_direct_gap_with_spin_orbit_eV": 4.07}, "structure": {"cell": {"a": 7.551, "c": 9.286}, "sites": [["Cs", "1a", 0, 0, 0], ["Cs", "2d", "1/3", "2/3", 0.33], ["Pb", "1b", 0, 0, 0.5], ["Cd", "2d", "1/3", "2/3", 0.844], ["Cl", "3e", 0.5, 0, 0], ["Cl", "6i", 0.1734, 0.8266, 0.6782]], "relaxed_in": "r²SCAN+rVV10", "starting_structure": "a calculated one from the Alexandria database"}, "ground_state": {"method": "r²SCAN+rVV10", "program": "dft", "energy_above_hull_meV_per_atom": 8, "band_gap_eV": 2.59, "band_gap_with_spin_orbit_eV": 2.44, "magnetic_order": "none"}, "run_times": {"this_property": ["HSE06 single point with band energies, 2 runs (15 atoms, bands at 3 k-points): 17 s (9 k-points) and 29 s (18 k-points) on 16 vCPUs.", "HSE06+SOC single point with band energies (15 atoms, 9 k-points, bands at 3 k-points): 1.7 min on 32 vCPUs (Intel Xeon).", "Together these used 66 vCPU-minutes."]}}